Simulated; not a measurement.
{"material": "amorphous Hf₅₃Zr₃₂Ti₁₅ oxide", "family": "amorphous high-κ oxides", "design": {"base": "Hf", "second": "Ti", "second_percent": 15, "third": "Zr", "third_percent": 32, "fourth": null, "fourth_percent": 0, "nitrogen": 0}, "nominal_atomic_percent": {"Hf": 17.67, "O": 66.67, "Ti": 5.0, "Zr": 10.67}, "method": "One cell of this glass, which learned potentials quenched from the melt and DFT then relaxed. One cell's values scatter about the glass's. Springs kept the hot anions from pairing. So fast a quench leaves more disorder than a real glass has, and the composition may really crystallise or unmix. VASP then calculated the cells in r²SCAN+rVV10 at one k-point, without spin. A cell counts as relaxed if no force is over 0.15 eV/Å. A learned potential proposes how the ions follow a strain or a field, and directions in which it slides are pinned. That can leave one cell's modulus a fifth too high. The moduli are Voigt's averages, an upper bound. Neighbours are counted within 1.32 times the cation's usual distance to its three nearest anions, and their means are over the cations. The mean bond length averages each kind of bond's median. The formation energy is from the elements' crystals and molecules, whose runs had their own cutoff and k-meshes, with no correction. The electrons' responses are plain r²SCAN's. The spectrum is of independent electrons on a finer mesh, with the empty bands raised by HSE06's shift. Tauc's line is fitted where α is 30,000 to 200,000 per cm, and no gap is given where it ends well below the cells' lowest transitions. The index is at 633 nm, from ε∞ in a finite field, with that spectrum's dispersion.", "check_against_measurements": {"summary": "Against measurements on dense films and bulk glasses of oxides and oxynitrides, this method's mean error, and its root-mean-square error in a change, were: density 1% low and 5% (45 cases); Young's modulus 18% low and 21% (29 cases); index 1% high and 3% (34 cases); dielectric constant κ 3% low and 37% (76 cases); Tauc gap 13% low and 23% (31 cases, and 1 with no value). Over amorphous materials of all sorts, they were 1% high and 2% for 50 bond lengths, and 1% high and 13% for 53 coordination numbers. No formation energy or thermal conductivity was compared.", "properties": {"density": {"bar": "met", "least_change_taken_as_resolved": "12%"}, "Young's modulus": {"bar": "missed, with an error in a change of 21% (23% among films), against a bar of 11% and 64% for predicting no change", "least_change_taken_as_resolved": "26%"}, "refractive index": {"bar": "missed, with an error in a change of 4.1% among films, against a bar of 3.5% and 19% for predicting no change", "least_change_taken_as_resolved": "7%"}, "dielectric constant κ": {"bar": "missed, with an error in a change of 37% (45% among films), against a bar of 15% and 90% for predicting no change", "least_change_taken_as_resolved": "57%"}, "Tauc gap": {"bar": "missed, with an error in a change of 23%, against a bar of 9% and 39% for predicting no change", "least_change_taken_as_resolved": "26%"}, "mean bond length": {"bar": "missed, with an error in a change of 2.7% among films, against a bar of 2% and 22% for predicting no change", "least_change_taken_as_resolved": "4%"}, "mean coordination number": {"bar": "missed, with an error in a change of 13% (15% among films), against a bar of 10% and 69% for predicting no change", "least_change_taken_as_resolved": "17%"}}}, "known_limit": "In the comparison with measurements, five of nine films with much La or Zr had a calculated κ of 1.6 to 1.8 times the measured one, though two of LaLuO₃ had a third too little. So a rise in κ that comes from adding either may not be real.", "atoms_in_the_cell": {"Hf": 18, "O": 68, "Ti": 5, "Zr": 11}, "density_g_per_cm3": 7.651, "youngs_modulus_gpa": 160.419, "mean_coordination": 6.559, "mean_bond_length_angstrom": 2.105, "formation_energy_ev_per_atom": -3.641, "static_dielectric_constant": 28.289, "refractive_index": 2.205, "tauc_gap_ev": 4.244, "bulk_modulus_gpa": 121.853, "shear_modulus_gpa": 62.635, "electronic_dielectric_constant": 4.691, "hse06_gap_between_levels_at_gamma_ev": 4.636, "failures": [], "structure_from_the_learned_potential": {"cubic_cell_side_angstrom": 10.67, "positions_angstrom": {"Hf": [[7.418, 5.636, 10.377], [1.57, 8.644, 7.999], [2.316, 8.367, 0.772], [9.996, 0.287, 0.279], [7.492, 3.022, 2.042], [0.44, 6.252, 2.567], [4.414, 10.361, 4.076], [8.154, 0.456, 3.857], [2.428, 7.629, 4.403], [5.032, 1.021, 1.21], [4.586, 5.214, 1.511], [9.915, 8.028, 5.746], [9.412, 8.643, 2.444], [9.699, 0.338, 7.465], [2.229, 0.519, 9.545], [6.012, 8.515, 0.887], [9.096, 4.338, 4.601], [2.298, 1.52, 6.449]], "O": [[9.06, 6.681, 2.605], [6.173, 5.565, 5.548], [3.47, 1.71, 0.038], [6.481, 6.405, 1.408], [3.641, 6.11, 5.564], [2.37, 9.653, 3.791], [3.287, 4.194, 3.007], [3.183, 4.885, 8.208], [10.379, 7.624, 8.302], [2.826, 3.566, 5.652], [5.115, 5.976, 3.339], [5.412, 5.04, 10.072], [5.736, 3.439, 7.653], [1.493, 5.668, 4.345], [8.433, 8.937, 7.198], [0.196, 9.691, 6.53], [1.828, 7.121, 9.738], [0.405, 10.028, 9.25], [7.507, 4.636, 3.368], [8.196, 4.174, 0.658], [8.097, 3.705, 6.296], [1.258, 1.61, 4.626], [9.272, 6.602, 10.321], [8.099, 5.093, 8.438], [3.314, 7.603, 7.602], [3.852, 0.791, 5.565], [2.933, 2.198, 8.297], [1.561, 10.356, 0.982], [6.645, 7.974, 5.275], [0.404, 5.353, 7.847], [6.216, 10.399, 10.65], [5.479, 8.807, 7.294], [8.905, 9.28, 4.415], [8.391, 2.14, 8.295], [0.129, 3.988, 5.802], [10.545, 4.061, 9.676], [5.521, 3.411, 1.783], [3.016, 9.352, 9.774], [8.943, 9.2, 0.547], [0.824, 5.387, 0.787], [0.403, 7.989, 1.33], [1.256, 7.404, 6.206], [6.948, 7.729, 9.83], [6.514, 0.468, 7.735], [8.904, 6.285, 5.214], [8.663, 2.386, 3.677], [5.91, 2.209, 10.147], [6.684, 1.056, 2.491], [9.965, 0.097, 2.453], [2.521, 7.095, 2.452], [1.252, 2.486, 2.12], [5.738, 2.809, 4.953], [4.205, 8.489, 4.895], [3.167, 4.339, 0.128], [8.723, 10.51, 9.214], [0.294, 7.958, 3.909], [7.226, 8.606, 2.525], [10.455, 4.357, 3.096], [8.409, 1.53, 0.442], [5.608, 6.317, 7.836], [2.343, 10.508, 7.588], [4.232, 7.267, 0.44], [0.282, 1.886, 7.417], [0.653, 1.701, 10.243], [8.549, 0.878, 5.868], [3.602, 1.1, 2.776], [4.63, 9.673, 1.886], [6.366, 0.041, 4.953]], "Ti": [[6.797, 9.544, 6.476], [7.263, 1.1, 9.594], [5.105, 7.307, 6.188], [6.706, 4.947, 7.249], [0.192, 6.018, 9.645]], "Zr": [[4.595, 4.382, 4.615], [1.331, 3.447, 0.373], [7.103, 6.654, 3.596], [1.514, 3.554, 3.907], [1.556, 0.536, 2.853], [1.901, 5.315, 6.529], [8.777, 8.401, 9.306], [4.295, 3.273, 9.35], [9.797, 3.62, 7.77], [3.937, 6.517, 9.123], [6.797, 1.991, 6.433]]}}, "structure_relaxed_by_dft": {"cubic_cell_side_angstrom": 10.636, "positions_angstrom": {"Hf": [[7.42, 5.64, 10.372], [1.599, 8.606, 7.973], [2.383, 8.412, 0.852], [9.931, 0.323, 0.297], [7.425, 2.991, 2.015], [0.44, 6.2, 2.547], [4.433, 10.307, 4.017], [8.087, 0.412, 3.842], [2.436, 7.573, 4.35], [4.952, 1.026, 1.186], [4.537, 5.278, 1.514], [9.91, 7.985, 5.746], [9.419, 8.616, 2.455], [9.682, 0.323, 7.472], [2.187, 0.536, 9.497], [6.025, 8.503, 0.88], [9.043, 4.282, 4.575], [2.286, 1.509, 6.416]], "O": [[9.037, 6.663, 2.571], [6.148, 5.56, 5.539], [3.362, 1.809, 0.06], [6.489, 6.431, 1.424], [3.632, 6.084, 5.534], [2.395, 9.526, 3.591], [3.253, 4.189, 2.98], [3.189, 4.846, 8.142], [10.38, 7.589, 8.265], [2.828, 3.526, 5.618], [5.099, 6.003, 3.34], [5.427, 5.051, 10.048], [5.74, 3.427, 7.663], [1.476, 5.628, 4.327], [8.435, 8.913, 7.2], [0.208, 9.654, 6.49], [1.854, 7.121, 9.738], [0.357, 10.012, 9.17], [7.462, 4.62, 3.351], [8.18, 4.163, 0.672], [8.07, 3.688, 6.287], [1.235, 1.577, 4.605], [9.284, 6.583, 10.304], [8.09, 5.107, 8.416], [3.344, 7.565, 7.585], [3.793, 0.726, 5.487], [2.959, 2.17, 8.252], [1.513, 10.377, 0.935], [6.614, 7.958, 5.296], [0.411, 5.337, 7.809], [6.179, 10.375, 10.613], [5.463, 8.805, 7.311], [8.891, 9.226, 4.432], [8.389, 2.118, 8.275], [0.117, 3.957, 5.774], [10.558, 4.054, 9.637], [5.477, 3.473, 1.808], [2.995, 9.351, 9.754], [8.956, 9.158, 0.558], [0.84, 5.344, 0.787], [0.466, 7.985, 1.364], [1.293, 7.374, 6.178], [6.958, 7.72, 9.804], [6.459, 0.504, 7.768], [8.856, 6.257, 5.166], [8.574, 2.349, 3.669], [5.858, 2.201, 10.182], [6.547, 1.028, 2.503], [9.919, 0.1, 2.462], [2.571, 6.963, 2.407], [1.23, 2.462, 2.098], [5.71, 2.786, 4.949], [4.173, 8.478, 4.911], [3.174, 4.432, 0.078], [8.655, 10.487, 9.218], [0.311, 7.906, 3.9], [7.209, 8.666, 2.551], [10.402, 4.319, 3.081], [8.335, 1.529, 0.501], [5.592, 6.3, 7.824], [2.333, 10.466, 7.552], [4.257, 7.274, 0.435], [0.309, 1.871, 7.382], [0.604, 1.709, 10.176], [8.51, 0.832, 5.858], [3.574, 1.094, 2.756], [4.523, 9.601, 1.802], [6.328, 0.033, 4.962]], "Ti": [[6.789, 9.474, 6.454], [7.186, 1.085, 9.537], [5.051, 7.286, 6.212], [6.697, 4.939, 7.234], [0.233, 6.003, 9.62]], "Zr": [[4.597, 4.367, 4.567], [1.377, 3.415, 0.351], [7.101, 6.632, 3.604], [1.507, 3.524, 3.882], [1.522, 0.52, 2.841], [1.896, 5.286, 6.493], [8.793, 8.382, 9.286], [4.291, 3.284, 9.309], [9.787, 3.604, 7.74], [3.916, 6.461, 9.13], [6.786, 1.977, 6.415]]}}, "run_times": ["melt and quench on the learned potential PET-MAD-S 1.6 (with VASP's single points, to correct its pressure), 6 runs (99 to 102 atoms): 5,346 to 10,815 s each on 4 vCPUs (AMD EPYC).", "r²SCAN+rVV10 relaxation in VASP, 6 runs (99 to 102 atoms): 474 to 2,551 s each on 16 vCPUs (AMD EPYC, Intel Xeon).", "r²SCAN response to a field in VASP, 4 runs (102 atoms): 1,940 to 5,103 s each on 16 vCPUs (AMD EPYC).", "r²SCAN+rVV10 force constants in VASP, 4 runs (102 atoms): 819 to 2,763 s each on 16 vCPUs (AMD EPYC, Intel Xeon).", "r²SCAN+rVV10 elastic constants in VASP, 6 runs (99 to 102 atoms): 1,142 to 4,197 s each on 16 vCPUs (AMD EPYC).", "HSE06 levels in VASP, 4 runs (102 atoms): 225 to 346 s each on 16 vCPUs (AMD EPYC).", "r²SCAN optical spectrum in VASP, 4 runs (102 atoms): 662 to 1,212 s each on 16 vCPUs (AMD EPYC, Intel Xeon)."]}